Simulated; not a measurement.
{"formula": "BaAgSF", "space_group": "P4/nmm", "property": "point defect", "of": {"defect": "Pm on Ag's site"}, "method": {"name": "r²SCAN supercell at one k-point, searched from several starting structures in PBEsol, corrected for its size, and set against HSE06's band edges, with the 4f electrons of Pm held in the core, as many as Pm³⁺ has", "program": "VASP 6.6.1, with our DFT code for the band edges and the permittivity, and pydefect 0.10.1 for the correction", "known_error": "This sort of defect wasn't checked systematically, but donors' levels deeper than 0.1 eV were 0.4 eV from measured ones on average, and anion vacancies' 0.6 eV; any level at which the 4f shell of Pm gains or loses an electron is missing, and so is any charge that needs one; formation energies were 0.5 eV off for Schottky and Frenkel pairs, nearly all in halides, and a like calculation of neutral oxygen vacancies was 0.8 eV off."}, "notes": ["Charges from +2 to 0 were calculated, in a supercell of 48 atoms whose images lie 9.5 Å apart. There, at one mean-value k-point, away from Γ, VASP relaxed nine defect structures with PBEsol, and then, with r²SCAN, the best at each charge that the defect held. A relaxation stops, often at its first step in the second functional, once it is predicted to gain under 4 meV more in the first or 8 meV in the second, and that gain is counted. One that runs out of steps may have up to 50 meV left. The size correction (after Kumagai and Oba) uses a static permittivity of 12.3 to 17.7 by axis.", "The remaining notes are on the crystal's structure and ground state.", "r²SCAN puts Cu's and Ag's filled d levels too high, so such a compound's gap is typically 0.6 to 1.1 eV too narrow, and can close."], "caution": "Some of these results are doubtful; see the notes after them.", "values": {"host_band_gap_eV": 2.52, "stable_charges": null, "transition_levels": [{"charges": "+2/+1", "above_valence_band_eV": null, "below_conduction_band_eV": null}, {"charges": "+1/0", "above_valence_band_eV": null, "below_conduction_band_eV": null}], "formation_energy_with_fermi_level_at_valence_band_top_eV": {"+2": -0.01, "+1": null, "0": 4.28}, "formation_energy_with_fermi_level_in_mid_gap_eV": null, "growth_for_these_energies": {"favours_the_defect": "most", "chemical_potentials_from_elements_at_0_K_eV": {"Pm": -5.18, "Ag": 0.0}, "in_equilibrium_with": ["elemental Ag", "solid BaS from the Materials Project", "solid PmF₃ (structure by analogy)"]}, "unpaired_electrons_outside_4f_shells": {"+2": 0, "+1": 1, "0": 0}}, "structure": {"origin_choice": 2, "cell": {"a": 4.245, "c": 9.37}, "sites": [["Ag", "2a", 0.75, 0.25, 0], ["Ba", "2c", 0.25, 0.25, 0.3339], ["S", "2c", 0.25, 0.25, 0.8239], ["F", "2b", 0.75, 0.25, 0.5]], "relaxed_in": "r²SCAN", "starting_structure": "a calculated one from the Materials Project"}, "ground_state": {"method": "r²SCAN", "program": "our DFT code", "energy_above_hull_meV_per_atom": 0, "magnetic_order": "none"}, "notes_on_the_results": {"notes": ["Aligned by the mean electrostatic potential, HSE06's valence-band top lies 0.47 eV below r²SCAN's, and its conduction-band bottom 0.18 eV above r²SCAN's, whose gap is 1.87 eV with the supercell's settings. Unless it is said below, a deep level stays put while those edges move, so its depth changes by that edge's shift.", "The charges' crossing (+2/0) lies 2.15 eV above the valence-band top.", "At a charge of +2, it has 4 S at 2.65 Å and 4 Ag at 3.17 to 3.20 Å, where Ag had 4 S at 2.69 Å and 4 Ag at 3.00 Å. At a charge of 0, it has 4 S at 2.66 to 2.79 Å and 2 Ag at 2.99 to 3.20 Å, where Ag had 4 S at 2.69 Å and 4 Ag at 3.00 Å (of which 2 Ag are now 3.28 to 3.32 Å away), and lies 0.4 Å off the site. At a charge of +1 the defect has the localised electron. 26% of its orbital is on one Ag, with 18% on one Pm, 32% in all on four S and 6% on another Ag nearby. The first Ag's 4 bonds to S, of 2.57 to 2.77 Å, lengthen by between 0.05 and 0.38 Å.", "The following capture's numbers are only for information, and aren't settled, since the energy of one of its two charges isn't. At a charge of +1 the defect can capture a hole from the valence-band top, which frees 1.90 eV. The atoms then move, by 5.6 amu^½ Å in mass-weighted distance, and give 0.77 eV to phonons, so the emission peaks at 1.13 eV. Of that relaxation, 0.23 eV is the correction for the cell's size, mostly for the ions' polarisation beyond it. The motion and its forces are only those within the cell. By the forces that set off that motion, the phonons' mean energy is 23 meV, and so the Huang–Rhys factor is 34. That makes the band 0.31 eV wide at half its height in the cold, and 0.48 eV at 300 K. The two states' parabolas cross 0.42 eV up, which is the classical barrier to capture without light. Any error in HSE06's gap passes into these energies.", "The 4f electrons of Pm are held in the core, so any band edge, level or trapping that they would bring is left out. No run was made at a negative charge, since the search stops where PBEsol shows no level of the defect's own for more electrons, so such a state isn't ruled out.", "At a charge of +1 the electron is loosely trapped. In our tests such ones came out up to 1.1 eV deeper than in HSE06, so that charge's energy and levels aren't settled. That charge may be the lowest in mid-gap, so the energy there isn't settled.", "These numbers aren't settled, and are only for information. The charges that came out stable are +2, +1 and 0. With the Fermi level at the valence-band top, the formation energy came out at 1.89 eV at a charge of +1. A localised carrier's energy is from an orbital of the distorted cell without it, and moves with its band edge from r²SCAN to HSE06. Counted from the valence-band top, the runs put the level (+2/+1) at 1.90 eV and the level (+1/0) at 2.39 eV. In mid-gap the formation energy came out at 2.51 eV.", "F₂ is taken as no richer than at 1000 K and 1 bar, and all else is at 0 K. With the Fermi level less than 0.01 eV above the valence-band top its energy is below zero, so it would form until it had pushed the Fermi level back.", "Only the nearest neighbours are listed, so longer bonds may be left out. HSE06 often makes so wide a gap too narrow, by a few tenths of an eV or, in the widest, by over 2 eV, so levels may lie further from one edge or both than is given, and one just inside the true gap may be missed. The edges' error also passes into the formation energies of charged states, and of those with a shallow or localised carrier."]}, "run_times": {"this_property": ["Our DFT code, r²SCAN single point (8 atoms, 64 k-points): 4 s on 4 vCPUs (Intel Xeon 6975P-C).", "Our DFT code, HSE06 single point (8 atoms, 64 k-points): 10 s on 16 vCPUs (AMD EPYC).", "Our DFT code, r²SCAN single point with band energies (8 atoms, 147 k-points, bands at 4 k-points): 12 s on 4 vCPUs (Intel Xeon Platinum 8259CL).", "Our DFT code, r²SCAN DFPT Γ-point phonons, permittivity and Born charges with their ground state (8 atoms, 100 k-points, further k-points of its own for the field's response): 27 s on 16 vCPUs (AMD EPYC).", "pydefect, finite-size charge corrections, 12 runs: 2 to 7 s each on 4 vCPUs (AMD EPYC), summing to 36 s.", "Its runs, timed or not, include those on the perfect crystal, and any on an element, but not those behind its hull of competing phases."]}}